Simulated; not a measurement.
{"formula": "Ba3In2Ga4", "space_group": "P3m1", "property": "relaxed structure and formation energy", "method": {"name": "r²SCAN", "program": "dft", "known_error": "On alloys and other crystals with few anions or none in our tests, it missed measured formation enthalpies by 0.05 eV per atom and volumes by 1.5% on average. Its competing phases and elements may have used any of our builds. Put on one zero, their energies agreed within 0.13 meV per atom in nine of ten, but about one magnetic run in fifty ended in another state."}, "notes": ["The hull is built from a list of measured and predicted phases of these elements, in the same method. Most of those were relaxed by a learned potential and then loosely by DFT, which in a few left the potential's cell as it was.", "The states at the Fermi level are averaged over about 0.1 eV.", "A label such as Ba1 counts that element's sites, in the structure's order.", "The formation energy is relative to bcc Ba, tetragonal In and α-Ga.", "Our list of phases has no other structure of this formula, so none was compared."], "caution": "Some of these results are doubtful; see the notes after them.", "structure": {"cell": {"a": 4.608, "c": 30.819}, "sites": [["Ba", "1a", 0, 0, 0], ["Ba", "1a", 0, 0, 0.1597], ["Ba", "1a", 0, 0, 0.3302], ["Ba", "1a", 0, 0, 0.49], ["Ba", "1a", 0, 0, 0.6602], ["Ba", "1a", 0, 0, 0.8196], ["In", "1b", "1/3", "2/3", 0.245], ["In", "1b", "1/3", "2/3", 0.5751], ["In", "1b", "1/3", "2/3", 0.9019], ["In", "1c", "2/3", "1/3", 0.9177], ["Ga", "1b", "1/3", "2/3", 0.0798], ["Ga", "1b", "1/3", "2/3", 0.4101], ["Ga", "1b", "1/3", "2/3", 0.7409], ["Ga", "1c", "2/3", "1/3", 0.0785], ["Ga", "1c", "2/3", "1/3", 0.245], ["Ga", "1c", "2/3", "1/3", 0.41], ["Ga", "1c", "2/3", "1/3", 0.5752], ["Ga", "1c", "2/3", "1/3", 0.7399]], "relaxed_in": "r²SCAN", "before_relaxation": {"source": "a calculated one from the Alexandria database", "space_group": "P3m1", "cell": {"a": 4.641, "c": 31.125}, "sites": [["Ba", "1a", 0, 0, 0], ["Ba", "1a", 0, 0, 0.1591], ["Ba", "1a", 0, 0, 0.3295], ["Ba", "1a", 0, 0, 0.4898], ["Ba", "1a", 0, 0, 0.6601], ["Ba", "1a", 0, 0, 0.8194], ["In", "1b", "1/3", "2/3", 0.2423], ["In", "1b", "1/3", "2/3", 0.5731], ["In", "1b", "1/3", "2/3", 0.8993], ["In", "1c", "2/3", "1/3", 0.9201], ["Ga", "1b", "1/3", "2/3", 0.0811], ["Ga", "1b", "1/3", "2/3", 0.4112], ["Ga", "1b", "1/3", "2/3", 0.7424], ["Ga", "1c", "2/3", "1/3", 0.0768], ["Ga", "1c", "2/3", "1/3", 0.2478], ["Ga", "1c", "2/3", "1/3", 0.4085], ["Ga", "1c", "2/3", "1/3", 0.5788], ["Ga", "1c", "2/3", "1/3", 0.7387]]}}, "values": {"formation_energy_eV_per_atom": -0.551, "energy_above_hull_meV_per_atom": 52, "cohesive_energy_eV_per_atom": 3.02, "band_gap_eV": 0.0, "states_at_fermi_level_per_eV_per_atom": 0.39, "unenhanced_sommerfeld_coefficient_mJ_per_K2_per_mol_of_atoms": 0.93, "density_g_per_cm3": 5.39, "volume_Å3_per_atom": 31.49, "magnetic_order": "ferrimagnetic", "kind_of_order_is_decided_in_this_method": true, "net_moment_μB_per_formula_unit": 0.06, "dimensions_of_bonding": 3, "is_polar": true, "nearest_neighbours_Å": {"Ga–Ga": 2.66, "In–Ga": 2.66, "In–In": 2.7, "Ba–Ga": 3.6}, "neighbours": {"Ba1 and Ba6": "6 Ga at 3.60 to 3.62 Å and 6 In at 3.68 to 4.03 Å", "Ba2, Ba3, Ba4 and Ba5": "9 Ga at 3.62 to 3.74 Å and 3 In at 3.74 Å", "In1 and In2": "3 Ga at 2.66 Å and 6 Ba at 3.74 Å", "In3 and In4": "3 In at 2.70 Å and 6 Ba at 3.68 to 4.03 Å", "Ga1, Ga2, Ga3, Ga4, Ga6 and Ga8": "3 Ga at 2.66 Å and 6 Ba at 3.60 to 3.65 Å", "Ga5 and Ga7": "3 In at 2.66 Å and 6 Ba at 3.73 to 3.74 Å"}, "lowest_mixture_of_other_formulas": [{"formula": "BaGa2", "space_group": "P6/mmm", "share_of_atoms": 0.667, "formation_energy_eV_per_atom": -0.577, "structure_is_from": "the Materials Project"}, {"formula": "BaIn2", "space_group": "Imma", "share_of_atoms": 0.333, "formation_energy_eV_per_atom": -0.655, "structure_is_from": "the Materials Project"}], "energy_above_that_mixture_meV_per_atom": 52}, "notes_on_the_results": {"notes": ["DFT reaches this structure both by itself and after a learned potential has taken the relaxation's first steps. No distortion of lower symmetry was looked for, except any that an order of spins or orbitals brings, so the crystal may be unstable against one.", "DFT often gives a metal weak moments that the real one lacks, so this one's may not be real."]}, "run_times": {"relaxation_and_ground_state": ["The learned potential PET-MAD, first guess at the structure, which DFT may not use (18 atoms): 18 s on 4 vCPUs (Intel Xeon).", "r²SCAN single point, 2 runs (18 atoms, 25 k-points, spin-polarised): 96 s to 2.0 min each on 4 vCPUs (Intel Xeon).", "r²SCAN single point, 5 runs (18 atoms): from 8 s (144 k-points, light settings) to 58 s (225 k-points, spin-polarised) on 16 vCPUs (Intel Xeon), summing to 3.0 min.", "r²SCAN relaxation, 3 runs (18 atoms): from 28 s (36 k-points, spin-polarised, 4 steps) to 2.6 min (144 k-points, spin-polarised, 6 steps) on 16 vCPUs (Intel Xeon), summing to 3.6 min.", "r²SCAN single point with band energies (18 atoms, 225 k-points, bands at 60 k-points, spin-polarised): 2.8 min on 16 vCPUs (Intel Xeon).", "Together these used 2.8 vCPU-hours."]}}